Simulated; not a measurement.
{"formula": "KSr2Cr2F11", "space_group": "I4/mmm", "property": "band gap", "method": {"name": "HSE06, without phonons or spin–orbit coupling", "program": "dft", "known_error": "In our tests on 44 magnetic insulators of 3d metals, HSE06 missed the measured gap, mostly an edge of absorption, by 0.7 eV on average, and was usually too wide."}, "notes": ["Excitations within a partly filled d shell can absorb light far below this gap.", "Coordinates of k are in the reciprocal axes of the conventional cell.", "The remaining notes are on the crystal's structure and ground state.", "r²SCAN+U can choose the wrong magnetic order, or give one to a crystal that really has none."], "structure": {"cell": {"a": 5.675, "c": 14.97}, "sites": [["K", "2a", 0, 0, 0], ["Sr", "4d", 0, 0.5, 0.25], ["Cr", "4e", 0, 0, 0.3737], ["F", "2b", 0, 0, 0.5], ["F", "4e", 0, 0, 0.2482], ["F", "16m", 0.2365, 0.2365, 0.364]], "relaxed_in": "r²SCAN+U (U = 1 eV on Cr)", "starting_structure": "a calculated one, made by putting other elements into a structure from the Materials Project or the Crystallography Open Database and relaxing it with the learned potential PET-OMat"}, "values": {"band_gap_eV": 5.96, "gap_type": "indirect", "valence_top_at": "zone-boundary point k = (0.5, 0.5, 0)", "conduction_bottom_at": "zone-boundary point k = (0, 0, 1)", "least_direct_gap_eV": 6.03, "least_direct_gap_at": "zone-boundary point k = (0.5, 0.5, 0)", "sizes_of_the_largest_moments_within_atomic_spheres_μB": {"Cr": 2.39}}, "ground_state": {"method": "r²SCAN+U", "program": "dft", "energy_above_hull_meV_per_atom": 24, "band_gap_eV": 4.17, "magnetic_order": "antiferromagnetic"}, "run_times": {"this_property": ["HSE06 single point with band energies (16 atoms, 32 k-points, bands at 4 k-points, spin-polarised): 43 s on 16 vCPUs (AMD EPYC)."]}}